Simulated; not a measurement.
{"formula": "C6H3B3F9K3", "space_group": "P-1", "property": "band gap", "method": {"name": "HSE06, without phonons or spin–orbit coupling, but for the values that name the coupling", "program": "dft"}, "notes": ["HSE06's band edges were sought on its k-mesh, at points where the ground state's bands lie at or near their edges, and where its own levels pointed to a narrower gap. So a place that symmetry doesn't fix is usually taken from those bands, and is only rough.", "Coordinates of k are in the reciprocal axes of the conventional cell."], "caution": "The crystal's structure or ground state is in some doubt; see the notes after the results.", "structure": {"cell": {"a": 7.207, "b": 8.777, "c": 11.027, "alpha": 68.32, "beta": 75.05, "gamma": 70.95}, "sites": [["K", "2i", 0.0401, 0.2696, 0.227], ["K", "2i", 0.2623, 0.11, 0.5965], ["K", "2i", 0.285, 0.7943, 0.0437], ["B", "2i", 0.1747, 0.2174, 0.923], ["B", "2i", 0.2022, 0.7995, 0.4394], ["B", "2i", 0.4939, 0.2915, 0.2358], ["C", "2i", 0.344, 0.3028, 0.8257], ["C", "2i", 0.3561, 0.4581, 0.8266], ["C", "2i", 0.3609, 0.6985, 0.3463], ["C", "2i", 0.3594, 0.5411, 0.3429], ["C", "2i", 0.4911, 0.2258, 0.7406], ["C", "2i", 0.5023, 0.5389, 0.7445], ["H", "2i", 0.252, 0.5144, 0.8988], ["H", "2i", 0.2442, 0.4812, 0.4091], ["H", "2i", 0.4967, 0.0982, 0.745], ["F", "2i", 0.0005, 0.3412, 0.9554], ["F", "2i", 0.0643, 0.7073, 0.5281], ["F", "2i", 0.0846, 0.9535, 0.3606], ["F", "2i", 0.1144, 0.1203, 0.8676], ["F", "2i", 0.2352, 0.1042, 0.0458], ["F", "2i", 0.2939, 0.8472, 0.5141], ["F", "2i", 0.309, 0.8113, 0.7906], ["F", "2i", 0.3891, 0.186, 0.3438], ["F", "2i", 0.4027, 0.329, 0.1235]], "relaxed_in": "r²SCAN+rVV10", "starting_structure": "a measured one from the Crystallography Open Database"}, "values": {"band_gap_eV": 5.77, "gap_type": "indirect, but nearly direct", "valence_top_at": "zone-boundary point k = (0, 0.5, 0)", "conduction_bottom_at": "zone-boundary point k = (0.5, 0.5, 0.5)", "least_direct_gap_eV": 5.78, "least_direct_gap_at": "near k = (0.44, −0.07, 0.16)", "band_gap_with_spin_orbit_eV": 5.77}, "ground_state": {"method": "r²SCAN+rVV10", "program": "dft", "energy_above_hull_meV_per_atom": 89, "band_gap_eV": 4.96, "magnetic_order": "none"}, "notes_on_the_results": {"notes": ["Spin–orbit coupling doesn't change the gap in r²SCAN on this structure, and so is taken not to change HSE06's.", "The remaining notes are on the crystal's structure and ground state.", "Its volume ends 6% smaller than in the measured structure from which it began."], "on_the_method": {"known_error": "In our tests on ten ionic halides to which it gave 4 to 6 eV, HSE06 was 1.1 to 2.6 eV narrower than the measured band gap."}}, "run_times": {"this_property": ["HSE06 single point with band energies (48 atoms, 12 k-points, bands at 8 k-points): 79 s on 32 vCPUs (AMD EPYC).", "r²SCAN single point, 2 runs (48 atoms): 10 s (18 k-points) and 22 s (75 k-points) on 16 vCPUs (AMD EPYC).", "r²SCAN single point with band energies, 2 runs (48 atoms, 18 k-points): 27 s (bands at 68 k-points) and 35 s (bands at 96 k-points) on 16 vCPUs (AMD EPYC).", "r²SCAN+SOC single point with band energies (48 atoms, 18 k-points, with a search for the band edges over many further k-points): 57 s on 16 vCPUs (AMD EPYC).", "Together these used 82 vCPU-minutes.", "Of these, the runs added for a study of the band edges with spin–orbit coupling (methods run: r²SCAN, r²SCAN+SOC) used 40 vCPU-minutes.", "A calculation may also rest on runs that weren't added for it."]}}